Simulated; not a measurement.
{"formula": "Tl2F3", "space_group": "C2/m", "property": "spin–orbit splittings at the band edges", "method": {"name": "r²SCAN with spin–orbit coupling", "program": "dft", "known_error": "In our tests on 11 semiconductors with no atom heavier than tellurium, r²SCAN's split-off energies were typically 5% under the measured ones (in Carrier and Wei, arXiv:cond-mat/0403409), while its gaps are usually too narrow, and its spin splittings have had only one test against measurement (Sakano et al., arXiv:1205.3005)."}, "notes": ["The bands, and so the gap, were made self-consistent with spin–orbit coupling, with no atom moved.", "The crystal has an inversion, which with time reversal keeps every level twofold, so no band's spins are split.", "Coordinates of k are in the reciprocal axes of the conventional cell.", "The remaining notes are on the crystal's structure and ground state.", "The gap of a halide in r²SCAN is typically 25 to 35% too narrow, by our tests."], "values": {"r²SCAN_gap_without_the_coupling_eV": 1.76, "r²SCAN_gap_with_the_coupling_eV": 1.77, "valence_top_at": "zone-boundary point k = (1, 0, 0)", "conduction_bottom_at": "zone-boundary point k = (1, 0, −0.5)", "valence_spin_splitting_meV": 0, "valence_spin_splitting_coefficient_α_eV_Å": 0, "conduction_spin_splitting_meV": 0, "conduction_spin_splitting_coefficient_α_eV_Å": 0}, "structure": {"cell": {"a": 16.141, "b": 4.527, "c": 5.501, "beta": 99.14}, "sites": [["Tl", "4i", 0.05, 0, 0.3263], ["Tl", "4i", 0.3035, 0, 0.2439], ["F", "4i", 0.0852, 0, 0.971], ["F", "4i", 0.1864, 0, 0.506], ["F", "4i", 0.4152, 0, 0.6556]], "relaxed_in": "r²SCAN", "starting_structure": "a calculated one from the Alexandria database"}, "ground_state": {"method": "r²SCAN", "program": "dft", "energy_above_hull_meV_per_atom": 59, "magnetic_order": "none"}, "notes_on_the_results": {"notes": ["Without the coupling, neither edge is a threefold level that lies clear of the other bands, so no split-off energy is given."]}, "run_times": {"this_property": ["r²SCAN+SOC single point with band energies (10 atoms, 48 k-points, with a search for the band edges over many further k-points): 16 s on 16 vCPUs (Intel Xeon)."]}}